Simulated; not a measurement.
{"formula": "MgZnIn2F6", "space_group": "Fm-3m", "property": "effective masses", "method": {"name": "r²SCAN without spin–orbit coupling or phonons, as the bare bands' conductivity masses, averaged over each edge's carriers at 300 K", "program": "The DFT code and BoltzTraP2 26.3.1", "known_error": "In our tests against HSE06 with spin–orbit coupling, r²SCAN's mean masses were 8% off for the electrons of 12 semiconductors and 13% off for the holes of nine, which were mostly too light."}, "notes": ["The distance to the next band is the least at one k-point, among the states within 0.1 eV of the edge.", "Spin–orbit coupling on its heavy atoms can change the masses markedly.", "The remaining notes are on the crystal's structure and ground state.", "The gap of a halide in r²SCAN is typically 25 to 35% too narrow, by our tests."], "values": {"electron_mass_mₑ": 0.45, "electron_density_of_states_mass_mₑ": 1.1, "effective_density_of_conduction_states_at_300_K_per_cm3": 2.8e+19, "conduction_bottom_at": "X", "distance_to_the_next_conduction_band_eV": 1.31, "hole_mass_mₑ": 1.6, "hole_density_of_states_mass_mₑ": 3.6, "effective_density_of_valence_states_at_300_K_per_cm3": 1.7e+20, "valence_top_at": "X", "distance_to_the_next_valence_band_eV": 0.13}, "structure": {"cell": {"a": 8.188}, "sites": [["Mg", "4a", 0, 0, 0], ["Zn", "4b", 0.5, 0.5, 0.5], ["In", "8c", 0.25, 0.25, 0.25], ["F", "24e", 0.2475, 0, 0]], "relaxed_in": "r²SCAN", "starting_structure": "a calculated one from the Alexandria database"}, "ground_state": {"method": "r²SCAN", "program": "dft", "energy_above_hull_meV_per_atom": 83, "magnetic_order": "none"}, "run_times": {"this_property": ["r²SCAN single point with band energies, 3 runs (10 atoms, 4×4×4 k-mesh): from 6 s (bands at 20 k-points) to 14 s (bands at 90 k-points) on 4 vCPUs (AMD EPYC), summing to 30 s.", "r²SCAN single point with band energies, 3 runs (10 atoms, 4×4×4 k-mesh): from 6 s (bands at 209 k-points) to 9 s (bands at 320 k-points) on 16 vCPUs (AMD EPYC), summing to 22 s.", "BoltzTraP2, band interpolation and Boltzmann transport (10 atoms, 3 bands, 444 irreducible k-points): 13 s on 4 vCPUs (Intel Xeon).", "Together these used 8.7 vCPU-minutes."]}}